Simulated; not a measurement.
{"formula": "Ba2CdPuS5", "space_group": "Cmc2_1", "property": "magnetic ground state among collinear orders", "method": {"name": "r²SCAN+rVV10", "program": "dft", "known_error": "On compounds of Ce, Yb and the actinides in our tests, it told rightly whether a magnet has a net moment or is an antiferromagnet in 29 of 41, and gave moments to 30 of 43 that have no magnetic order."}, "notes": ["The moments are spins alone, and a site's is that within a sphere whose radius is about 0.4 of its atom's shortest bond.", "A label such as S1 counts that element's sites, in the structure's order.", "The values with spin–orbit coupling rest on a further run, with no atom moved and the spins started along c. All the others leave it out. A small change in an actinide's spin doesn't show that the coupling matters little.", "A partly filled 5f shell has several states in r²SCAN, and a calculation can end in one that is up to 0.1 eV per atom above the lowest, with another gap and another ranking of the magnetic orders.", "The moments on plutonium are the spins alone, without the orbital moment, which opposes the spin and is usually as large or larger. The real moments on plutonium, and their order, may be quite different, or they may vanish. With five 5f electrons plutonium's real moment is about 1 μB at most, and with six it is zero, so a larger spin here doesn't mean a larger real moment.", "The fillings of the 5f orbitals in these states weren't compared, so some of the difference between them may not be a coupling of the spins.", "r²SCAN puts the filled 5f levels of plutonium too high and the empty ones too low, so the real gap may be much wider than r²SCAN's.", "With spin–orbit coupling a gap in r²SCAN+rVV10 is usually too narrow, so it needn't be nearer the real one than the gap without."], "caution": "Some of these results are doubtful; see the notes after them.", "values": {"magnetic_order": "ferromagnetic", "kind_of_order_is_decided_in_this_method": true, "net_moment_μB_per_formula_unit": 4.0, "magnetisation_T": 0.2, "site_moments_μB": {"Pu": 4.03, "S1": -0.06, "S2": -0.08, "S3": -0.07, "S4": -0.08}, "with_spin_orbit": {"sizes_of_spin_moments_μB": {"Pu": 3.81}, "net_spin_moment_μB_per_formula_unit": 3.86}, "without_it_on_the_same_k_points": {"sizes_of_spin_moments_μB": {"Pu": 4.03}, "net_spin_moment_μB_per_formula_unit": 4.0}, "list_of_orders": [{"order": "spins opposed in none of the Pu–Pu pairs at 4.19 Å, all at 6.91 Å and none at 9.14 Å", "energy_meV_per_magnetic_atom": -0.2}, {"order": "spins opposed in none of the Pu–Pu pairs at 4.19 Å, half at 6.91 Å and none at 9.14 Å", "energy_meV_per_magnetic_atom": -0.1}, {"order": "parallel spins", "energy_meV_per_magnetic_atom": 0}, {"order": "spins opposed in none of the Pu–Pu pairs at 4.19 Å, all at 6.91 Å and all at 9.14 Å", "energy_meV_per_magnetic_atom": 0.3}, {"order": "spins opposed in all of the Pu–Pu pairs at 4.19 Å, half at 6.91 Å and half at 9.14 Å", "energy_meV_per_magnetic_atom": 7.6}]}, "structure": {"cell": {"a": 4.188, "b": 17.796, "c": 12.817}, "sites": [["Ba", "4a", 0, 0.1092, 0], ["Ba", "4a", 0, 0.1283, 0.3767], ["Cd", "4a", 0, 0.4556, 0.2368], ["Pu", "4a", 0, 0.2078, 0.672], ["S", "4a", 0, 0.0578, 0.6297], ["S", "4a", 0, 0.2859, 0.036], ["S", "4a", 0, 0.3069, 0.3104], ["S", "4a", 0, 0.3551, 0.6848], ["S", "4a", 0, 0.4957, 0.915]], "relaxed_in": "r²SCAN+rVV10", "starting_structure": "a calculated one from the Alexandria database"}, "ground_state": {"method": "r²SCAN+rVV10", "program": "dft", "energy_above_hull_meV_per_atom": 3}, "notes_on_the_results": {"notes": ["By their coarse meshes of k-points, the list's energies can be several meV off.", "This is the lowest state found from eight collinear starts. The list's distances and energies, per Pu, are from rougher runs with fewer k-points, on the structure relaxed from parallel spins. With the two compared states relaxed and with the full k-points, the best other state lies 36 meV per Pu higher. The list leaves out further states, from +0.5 up."]}}